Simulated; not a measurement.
{"formula": "NbBO4", "space_group": "I4_1/amd", "property": "surface energy and band edges", "of": {"face": "(1 1 0)", "termination": "2 O, with NbB at 0.79 Å beneath it as cut"}, "method": {"name": "r²SCAN on a slab, with HSE06 for the band edges that are marked so", "program": "dft", "known_error": "In our tests on ten faces, ionisation energies were on average 0.4 eV off in HSE06 and 0.8 in r²SCAN, and up to 1.1 and 1.7 too low (MgO), and seven faces' affinities 0.3 and 0.4 eV off on average, and up to 0.9 and 1.2; the surface energy is untested."}, "notes": ["The band edges are the crystal's own, and leave out the face's states in the gap.", "The cut breaks 16.6 Nb–O (2.05 Å) bonds per nm², for the two new faces together.", "The slab is bare and stoichiometric. A learned potential (PET-OMat) chose its cut and starting positions, from which r²SCAN relaxed it, with its middle held. A reconstruction may have been missed.", "The remaining notes are on the crystal's structure and ground state.", "In a wide-gap oxide of Ti, V, Nb, Ta, Mo or W, the gap in r²SCAN is typically 0 to 15% below the measured edge of absorption, by our tests."], "structure": {"origin_choice": 2, "cell": {"a": 6.238, "c": 5.474}, "sites": [["Nb", "4a", 0, 0.75, 0.125], ["B", "4b", 0, 0.25, 0.375], ["O", "16h", 0, 0.0719, 0.2]], "relaxed_in": "r²SCAN", "starting_structure": "a measured one from the Crystallography Open Database", "slab": {"atoms": 60, "thickness_A": 22.1, "surface_cell": {"a": 5.19, "b": 5.19, "gamma": 116.4}}}, "values": {"surface_energy_J_per_m2": 1.55, "ionisation_energy_eV": 8.35, "electron_affinity_eV": 5.24, "ionisation_energy_hse06_eV": 9.19, "electron_affinity_hse06_eV": 4.95, "gap_at_face_eV": 3.01, "filled_surface_states_above_valence_top_eV": 0.1, "tensile_surface_stress_averaged_over_directions_N_per_m": 3.5, "outer_atoms_move_out_from_slab_middle_A": {"O": 0.1}}, "ground_state": {"method": "r²SCAN", "program": "dft", "energy_above_hull_meV_per_atom": 0, "magnetic_order": "none"}, "run_times": {"this_property": ["The learned potential PET-OMat, first guess at the structure, which DFT may not use (12 atoms): 9 s on 4 vCPUs (Intel Xeon).", "The learned potential PET-OMat, screening and relaxations of candidate slabs, 3 runs (at most 128 atoms): from 86 s (1 face) to 5.7 min (13 faces) on 16 vCPUs, summing to 10 min.", "r²SCAN relaxation in a fixed cell (36 atoms, 16 k-points, cell with vacuum, 6 steps): 34 s on 4 vCPUs (Intel Xeon 6975P-C).", "r²SCAN relaxation in a fixed cell, 5 runs (cell with vacuum): from 15 s (36 atoms, 16 k-points, 5 steps) to 32 s (96 atoms, 8 k-points, 6 steps) on 16 vCPUs (AMD EPYC), summing to 1.8 min.", "r²SCAN single point, 7 runs: from 5 s (12 atoms, 96 k-points) to 19 s (36 atoms, 9 k-points, cell with vacuum) on 4 vCPUs, summing to 97 s.", "r²SCAN single point, 5 runs (cell with vacuum): from 12 s (60 atoms, 6 k-points) to 27 s (96 atoms, 12 k-points) on 16 vCPUs (AMD EPYC), summing to 86 s.", "r²SCAN single point with band energies, 3 runs (cell with vacuum): from 26 s (60 atoms, 16 k-points, bands at 24 k-points) to 55 s (96 atoms, 12 k-points, bands at 22 k-points) on 16 vCPUs (AMD EPYC), summing to 1.9 min.", "r²SCAN single point with band energies, 2 runs (12 atoms, bands at 1 k-point): 5 s (45 k-points) and 6 s (4×4×4 k-mesh) on 4 vCPUs (AMD EPYC).", "HSE06 single point with band energies (12 atoms, 45 k-points, bands at 2 k-points): 6 s on 16 vCPUs (AMD EPYC).", "HSE06 single point, 3 runs (cell with vacuum): from 85 s (36 atoms, 9 k-points) to 8.9 min (60 atoms, 6 k-points) on 16 vCPUs (AMD EPYC), summing to 12 min.", "Together these used 7.4 vCPU-hours.", "These runs were for 3 cuts of its faces together."]}}